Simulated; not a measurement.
{"formula": "LaYZn2As2O2", "space_group": "P4mm", "property": "point defect", "of": {"defect": "La vacancy"}, "method": {"name": "HSE06 supercell at one k-point, with the atoms held where r²SCAN left them after a search in PBEsol, and corrected for its size", "program": "VASP 6.6.1, with our DFT code for the band gap and the permittivities, and pydefect 0.10.1 for the correction"}, "notes": ["Charges from +1 to −3 were calculated, in a supercell of 64 atoms whose images lie 11.4 Å apart. There, at one mean-value k-point, away from Γ, VASP relaxed 25 defect structures with PBEsol, and then, with r²SCAN, the best at each charge that the defect held. A relaxation stops, often at its first step in the second functional, once it is predicted to gain under 4 meV more in the first or 8 meV in the second, and that gain is counted. One that runs out of steps may have up to 50 meV left. The size correction (after Kumagai and Oba) uses a static permittivity of 19 to 28 by axis.", "At a charge of −1 or above, the vacancy's holes can bond the anions around it in many ways. So further starting structures brought those anions together, or moved one towards the empty site. The most promising new structures, if any, were also relaxed in r²SCAN, and count where it finds them clearly lower. A still lower one isn't ruled out.", "The remaining notes are on the crystal's structure and ground state.", "The gap in r²SCAN is typically 20 to 30% too narrow, by our tests."], "caution": "Some of these results are doubtful; see the notes after them.", "values": {"host_band_gap_eV": 1.57, "stable_charges": [1, -3], "further_charges_may_be_stable": true, "transition_levels": [{"charges": "+1/-3", "above_valence_band_eV": 0.24, "below_conduction_band_eV": 1.34}]}, "structure": {"cell": {"a": 4.014, "c": 9.005}, "sites": [["La", "1a", 0, 0, 0], ["Y", "1b", 0.5, 0.5, 0.2555], ["Zn", "2c", 0.5, 0, 0.6294], ["As", "1a", 0, 0, 0.456], ["As", "1b", 0.5, 0.5, 0.8042], ["O", "2c", 0.5, 0, 0.1415]], "relaxed_in": "r²SCAN", "starting_structure": "a calculated one from the Open Quantum Materials Database"}, "ground_state": {"method": "r²SCAN", "program": "our DFT code", "energy_above_hull_meV_per_atom": 10, "magnetic_order": "none"}, "notes_on_the_results": {"notes": ["VASP then ran HSE06 on four of the defect's structures and on the perfect cell, with the atoms held. Those are the states that were stable in r²SCAN or might become so, and the hybrid hasn't tested any other charge. The valence-band top is the perfect cell's highest level, moved by r²SCAN's step from its k-point to the true top, and the gap of 1.6 eV is HSE06's by our DFT code.", "As the Fermi level rises through the gap, the defect's charge goes from +1 to −3. (+1/−3) lies 0.24 eV above the valence-band top and 1.34 eV below the conduction-band bottom. It takes more than one electron at once (negative U), and there the charge 0 lies 0.50 eV higher by a hydrogen-like estimate, −1 lies 0.28 eV higher by a hydrogen-like estimate and −2 lies 0.11 eV higher by a hydrogen-like estimate.", "Counting from the valence-band top, the study from r²SCAN's energies, in the same gap, has (+1/−3) at 0.19 eV.", "At a charge of −3, its 4 nearest O (at first 2.38 Å away) move about 0.2 Å outwards. At a charge of +1, one As atom nearby moves 3.7 Å, into the empty site, and then has 4 O at 1.96 to 2.00 Å.", "No charge more positive than +1 was calculated, though one was stable low in the gap for most such vacancies that we took further, so a level may be missing. At a charge of +1 it has in effect become As on La's site beside a vacancy of As. No barrier to that change was calculated, so a plain vacancy may persist, with other levels. Only the nearest neighbours are listed, so longer bonds may be left out."], "on_the_method": {"known_error": "This sort of defect wasn't checked systematically, but donors' levels deeper than 0.1 eV were 0.3 eV from measured ones on average, and anion vacancies' 0.5 eV."}}, "run_times": {"this_property": ["Our DFT code, r²SCAN single point (8 atoms, 64 k-points): 22 s on 4 vCPUs (Intel Xeon).", "Our DFT code, HSE06 single point with band energies (8 atoms, 147 k-points, bands at 1 k-point): 1.8 min on 16 vCPUs (Intel Xeon).", "Our DFT code, r²SCAN single point with band energies (8 atoms, 128 k-points, bands at 4 k-points): 14 s on 4 vCPUs (Intel Xeon).", "Our DFT code, r²SCAN DFPT Γ-point phonons, permittivity and Born charges with their ground state (8 atoms, 144 k-points, 486-point k-mesh for the density and further k-points of its own for the field's response): 90 s on 16 vCPUs (Intel Xeon).", "pydefect, finite-size charge corrections, 31 runs: 1 to 3 s each on 4 vCPUs, summing to 51 s.", "Its runs, timed or not, include those on the perfect crystal, and the semilocal search for the defect's structures."]}}